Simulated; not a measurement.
{"fragment": "Ru(chd)", "formula": "RuC6H8", "abbreviations": {"chd": "1,3-cyclohexadiene, C6H8"}, "face": "Ru(10-11)", "about": "Part of a network of reactions for the thermal atomic layer deposition of Ru on itself. The slab was cut from the crystal at rev-vdW-DF2's lattice (a = 2.711, c = 4.276 Å), and is 6.5 Å thick, with its lowest 50% of atoms held. In rev-vdW-DF2 its surface energy is 10% above that of the lowest face that was tried, (0001). In rev-vdW-DF2's tests of this slab with Cl, CO and an adatom, a finer k-mesh than the energies' moved an energy of adsorption by up to 0.02 eV (1.0%), a wider cell (where the site was the same) by 0.008 eV (0.4%), and more held layers by 0.09 eV (4.8%), where the percentages are of those energies' mean size.", "method": "Plane-wave PAW DFT. rev-vdW-DF2 made the structures and vibrations, from starts that learned potentials proposed, and r²SCAN+rVV10, optB88-vdW and RPBE are single points on those structures. optB88-vdW is close kin to rev-vdW-DF2, so their agreement shows little, and RPBE has no dispersion, so it binds large fragments too weakly. A star marks what is adsorbed. Each fragment is alone in its cell on a clean face, where a film that grows is crowded and rough. Energies are electronic, with no zero-point energy unless they say so. The slab is Ru56, with its lowest 28 atoms held, in a cell of 0.93 nm² by 25 Å, with a dipole correction. Its k-mesh is 2×2 shifted for structures and 3×3 for energies, which are extrapolated from a Gaussian smearing of 0.2 eV. Each energy had a search for lower electronic states. rev-vdW-DF2's also tested for a magnet, and the other methods have spin only where it found one. Free molecules and solids were relaxed in rev-vdW-DF2 too, in cells and meshes of their own, and each method has one cutoff for them and the slab. Atoms count as bonded within 1.22 times the sum of their covalent radii plus 0.1 Å, and hollows of different stacking aren't told apart. Wavenumbers are with the slab held still, so by the reduced mass the stretch of a bond to one of its atoms is too low, by up to about half where that atom is much the lighter.", "search": "The learned potential PET-MAD relaxed 112 starts, which were made by docking it at random sites. It then tried 96 changes to the lowest. Another learned potential relaxed 144 more starts. DFT relaxed 6 of the proposed structures. Its state came from none of those searches' starts, but from a second search or a saddle's descent.", "known_errors": ["Against 9 binding energies of H, O and small molecules on Ru, Rh and Ir, derived from measurements, the mean absolute error was 0.33 eV (29% of the mean size) in rev-vdW-DF2, 0.49 (43%) in r²SCAN+rVV10, 0.33 (29%) in optB88-vdW and 0.29 (25%) in RPBE. In rev-vdW-DF2, all of them were too strong. RPBE's error is mostly that of NH₃ and two alkanes, which it binds too weakly or not at all. In rev-vdW-DF2, 7 differences between them of over 0.2 eV (0.61 on average) were 25% off, and 100% had the right sign. So rev-vdW-DF2 missed our pass mark (0.2 eV and 25%, with differences under 50% off and 85% right in sign). Trends between faces are barely tested. No measured case had a halogen, a precursor or a large ligand, or was on Mo or a compound.", "In all 26 whole reactions that were checked against tabulated enthalpies (of metal halides, carbonyls and RuO₄), all four methods put the way from the gaseous precursor to the film too far uphill, by a mean 1.6 to 1.9 eV a molecule (47% to 57% of the mean size). Their spread doesn't show this error, and how it's shared among the steps is unknown.", "A random 75 early fragments were searched again, about three times as hard and from another seed. In rev-vdW-DF2 that found a state over 0.1 eV lower (3% of a mean formation energy) in 6 of them, by at most 0.8 eV. The larger ones among them had had about 50 to 65 starts on PET-MAD, where later ones have 112."], "first_starts_that_became_something_else_on_PET-MAD": {"Ru(CCHCH2CH2CHC)* + 2 H*": 2, "RuH(cyclo[CCCHCH2CH2CH])* + H*": 1, "RuH2(CCHCH2CH2CHC)*": 1, "Ru(cyclo[CCH2CH2CHCHCH])* + H*": 1, "others": 1}, "formation_energy_eV": {"reaction": "Ru(solid) + 6 CH4(g) → Ru(chd)* + 8 H2(g)", "rev-vdW-DF2": 4.82, "r²SCAN+rVV10": 5.3, "optB88-vdW": 4.79, "RPBE": 6.9, "range": "2.11 eV, 39% of their mean size (0.51 eV without RPBE)", "signs": "agree"}, "in_rev-vdW-DF2": {"bonded": "Ru to 5 Ru; C to 1 Ru (×3)", "bonds_to_the_slab_Å": {"Ru1–Ru(s)": [2.33, 2.37, 2.69, 2.73, 3.12], "C2–Ru(s)": [2.43], "C4–Ru(s)": [2.32], "C14–Ru(s)": [2.17]}, "own_bonds_Å": {"C2–C4": 1.43, "Ru1–C6": 2.08, "C4–C6": 1.48, "C6–C8": 1.53, "C8–C11": 1.53, "C2–C14": 1.45, "C11–C14": 1.53}, "bader_charge_e": -0.23, "bader_charges_e": {"Ru1": 0.14, "C2": -0.13, "C4": -0.13, "C6": -0.17, "C8": 0.05, "C11": 0.04, "C14": -0.14}, "work_function_eV": {"clean": 5.2, "with_it": 4.26}, "d_band_centre_of_the_bonded_atoms_when_clean_eV": -1.38, "largest_move_of_a_slab_atom_Å": 0.18, "wavenumbers_cm-1": "62 76 99 143 158 186 202 224 274 348 412 507 522 541 696 730 747 807 859 867 882 898 966 1007 1041 1077 1125 1160 1180 1259 1282 1299 1319 1347 1377 1405 1422 2833 2875 2913 2952 2964 2991 3019 3032", "poses_and_their_eV_above_it_on_the_structures_mesh": [["Ru to 5 Ru; C to 1 Ru (×3)", 0.0], ["Ru to 4 Ru; C to 2 Ru (×2); H to 1 Ru (×2)", 0.09], ["Ru to 4 Ru; C to 1 Ru", 0.24], ["Ru to 4 Ru", 0.27], ["Ru to 4 Ru", 0.29]], "structure_Å": "Ru1 0.00 0.00 1.38; C2 3.37 -1.20 2.15; H3 4.45 -1.05 2.17; C4 2.54 -0.06 2.42; H5 3.05 0.89 2.61; C6 1.22 -0.26 3.04; H7 0.91 0.61 3.66; C8 1.06 -1.59 3.77; H9 1.67 -1.54 4.69; H10 0.02 -1.74 4.09; C11 1.53 -2.79 2.93; H12 1.60 -3.69 3.57; H13 0.74 -3.02 2.19; C14 2.87 -2.56 2.25; H15 3.66 -3.28 2.52; Ru(s) 0.67 1.56 -0.27; Ru(s) 0.67 -1.49 -0.29; Ru(s) -1.93 -1.33 0.08; Ru(s) 2.87 0.04 0.13; Ru(s) -1.94 1.40 0.08; Ru(s) 2.98 -2.71 0.09"}, "notes_on_the_results": {"doubts": ["It has a ring that lies on the slab, and holds its Ru by only one carbon, so it's well on the way to splitting."]}, "run_times": ["a search for a fragment's poses with the learned potential PET-MAD (71 atoms): 353 s on 16 vCPUs (AMD EPYC).", "relaxations with a learned potential, and not DFT (71 atoms): 21 s on one shared H100.", "rev-vdW-DF2 relaxation of a slab, 7 runs (56 to 71 atoms): 27 to 800 s each on 16 vCPUs (AMD EPYC, Intel Xeon).", "rev-vdW-DF2 single point on a slab, with a search for lower electronic states, 4 runs (56 to 71 atoms): 19 to 852 s each on 16 vCPUs (AMD EPYC, Intel Xeon).", "r²SCAN+rVV10 single point on a slab, with a search for lower electronic states, 2 runs (56 to 71 atoms): 107 to 179 s each on 16 vCPUs (AMD EPYC).", "optB88-vdW single point on a slab, with a search for lower electronic states, 2 runs (56 to 71 atoms): 64 to 68 s each on 16 vCPUs (AMD EPYC, Intel Xeon).", "RPBE single point on a slab, with a search for lower electronic states, 2 runs (56 to 71 atoms): 29 to 49 s each on 16 vCPUs (AMD EPYC, Intel Xeon).", "rev-vdW-DF2 force constants of an adsorbate by finite differences in the DFT code, 3 runs (71 atoms): 444 to 1,345 s each on 16 vCPUs (AMD EPYC, Intel Xeon)."]}